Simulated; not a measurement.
{"formula": "CaBiO(CO3)F", "space_group": "Pcca", "property": "Seebeck coefficient against doping and temperature", "of": {"carriers": "electrons"}, "method": {"name": "Boltzmann equation at a constant relaxation time, on r²SCAN's bands with spin–orbit coupling", "program": "The DFT code and BoltzTraP2 26.3.1", "known_error": "In our only tests with gaps over 1 eV in r²SCAN, on three oxides and TiCoSb, whose gaps reach 2.2 eV, it fell short of all 14 measured coefficients, typically by a third. Our checks add no k-points between the lines that a note describes, so a value can occasionally be off by several times what they show, above all where many bands cross near an edge, as in a supercell."}, "notes": ["Each mass is that of one parabolic band with as many electrons and the same conductivity or Seebeck coefficient.", "While one sign of carrier conducts, the coefficient depends on how the relaxation time changes with energy, and not on its length. The second set of values has scattering in proportion to the density of states, which in doped crystals missed measurements by more, nearly always falling short, and sometimes had the wrong sign.", "The highest power factor is sought among the dopings of 10¹⁷ to 10²¹ per cm³ that give the coefficient the carriers' own sign, and leave the Fermi level within 0.5 eV of the gap.", "Doping only moves the Fermi level in the static crystal's bands, which is crude at 10²¹ per cm³. Phonon drag and polarons are left out, and whether the crystal can be so doped or so heated isn't calculated.", "The remaining notes are on the crystal's structure and ground state.", "With spin–orbit coupling a gap in r²SCAN is usually too narrow, so it needn't be nearer the real one than the gap without."], "caution": "Some of these results are doubtful; see the notes after them.", "values": {"net_doping_per_cm3": [1e+18, 1e+19, 1e+20, 1e+21], "seebeck_coefficient_microvolt_per_K": {"300 K": [-490, -292, -107, -25], "600 K": [-570, -372, -184, -51], "900 K": [-624, -426, -234, -76]}, "seebeck_coefficient_with_scattering_by_density_of_states_microvolt_per_K": {"300 K": [-474, -276, -83, -13], "600 K": [-533, -335, -140, -23], "900 K": [-576, -378, -184, -33]}, "seebeck_coefficient_by_axis_microvolt_per_K": {"a": {"300 K": [-490, -292, -107, -25], "600 K": [-570, -372, -184, -51], "900 K": [-623, -426, -234, -76]}, "b": {"300 K": [-387, -187, -23, 44], "600 K": [-479, -283, -118, 60], "900 K": [-537, -340, -155, 44]}, "c": {"300 K": [-490, -292, -107, -25], "600 K": [-570, -373, -185, -51], "900 K": [-624, -426, -234, -76]}}, "conductivity_over_relaxation_time_1e18_per_ohm_m_s": {"300 K": [0.034, 0.34, 3.2, 24], "600 K": [0.031, 0.31, 2.9, 23], "900 K": [0.028, 0.28, 2.7, 22]}, "conductivity_over_relaxation_time_by_axis_1e18_per_ohm_m_s": {"a": {"300 K": [0.052, 0.51, 4.8, 36], "600 K": [0.047, 0.46, 4.4, 35], "900 K": [0.043, 0.42, 4.1, 33]}, "b": {"300 K": [0.00024, 0.0021, 0.006, 0.0092], "600 K": [0.0001, 0.00094, 0.0058, 0.011], "900 K": [6.1e-05, 0.00059, 0.0046, 0.011]}, "c": {"300 K": [0.051, 0.51, 4.7, 36], "600 K": [0.046, 0.46, 4.4, 35], "900 K": [0.042, 0.42, 4.1, 33]}}, "fermi_level_above_the_conduction_band_bottom_eV": {"300 K": [-0.09, -0.03, 0.06, 0.33], "600 K": [-0.23, -0.11, 0.03, 0.32], "900 K": [-0.39, -0.21, -0.01, 0.31]}, "conductivity_mass_in_electron_masses": {"300 K": [0.82, 0.83, 0.89, 1.2], "600 K": [0.91, 0.92, 0.96, 1.2], "900 K": [0.99, 1.0, 1.0, 1.3]}, "seebeck_mass_in_electron_masses": {"300 K": [0.97, 0.95, 0.84, 0.85], "600 K": [0.91, 0.9, 0.9, 0.86], "900 K": [0.91, 0.91, 0.92, 0.88]}, "highest_power_factor_over_relaxation_time_1e10_W_per_m_K2_s": {"300 K": 4.1, "600 K": 11, "900 K": 18}, "doping_at_that_power_factor_per_cm3": {"300 K": 4e+19, "600 K": 2e+20, "900 K": 3e+20}, "seebeck_coefficient_at_that_power_factor_microvolt_per_K": {"300 K": -167, "600 K": -126, "900 K": -151}, "gap_of_these_bands_eV": 2.57}, "structure": {"cell": {"a": 5.354, "b": 13.591, "c": 5.359}, "sites": [["Ca", "4c", 0, 0.4006, 0.25], ["Bi", "4c", 0, 0.0945, 0.25], ["C", "4c", 0, 0.7439, 0.25], ["O", "4c", 0, 0.8406, 0.25], ["O", "4d", 0.25, 0, 0.0027], ["O", "8f", 0.1482, 0.3007, 0.8973], ["F", "4e", 0.25, 0.5, 0.0125]], "relaxed_in": "r²SCAN", "starting_structure": "a measured one from the Crystallography Open Database"}, "ground_state": {"method": "r²SCAN", "program": "dft", "energy_above_hull_meV_per_atom": 0, "magnetic_order": "none"}, "notes_on_the_results": {"notes": ["The bands have a gap of 2.57 eV, against a gap of 2.99 eV without spin–orbit coupling.", "The sums count the calculated bands' states within 1.2 eV of the band edges, with BoltzTraP2's limit on the Fermi function's argument (fd._FD_XMAX) set to 60. For the second set, our script finds the mean squared velocity at each energy in bins of 0.005 meV, on up to eight randomly shifted k-meshes.", "BoltzTraP2 interpolated the bands from 342 k-points that symmetry leaves distinct, and misses further points near the edges by about 1 meV. The crystal's lattice planes lie up to 13.6 Å apart, so each k-point near a band edge was put on a line of 16 across the zone, at right angles to those planes. As a check, the sums were repeated with lines of half as many, and with a Fourier series that is smoother from one line to the next, each time with other random shifts. That changes the given tables of Seebeck coefficients and conductivities by 1% or less, with a coefficient's size taken as at least 86 μV/K and at most 500.", "The values without an axis are for grains of all orientations side by side. It can conduct under 5% as well along b as it does at best, so the coefficient there is of little use.", "The remaining notes are on the crystal's structure and ground state.", "Without spin–orbit coupling, a wide gap in r²SCAN of an oxide of Bi is typically within about 10% of the measured edge of absorption."]}, "run_times": {"this_property": ["r²SCAN+SOC single point with band energies, 3 runs (32 atoms, 36 k-points): from 40 s (bands at 27 k-points) to 80 s (bands at 61 k-points) on 16 vCPUs (AMD EPYC), summing to 2.7 min.", "r²SCAN+SOC single point with band energies, 2 runs (32 atoms, 36 k-points, bands at 132 k-points): 4.1 to 4.5 min each on 16 vCPUs (Intel Xeon).", "BoltzTraP2, band interpolation and Boltzmann transport, 3 runs (32 atoms, 12 bands): from 12 s (186 irreducible k-points) to 18 s (342 irreducible k-points) on 4 vCPUs (AMD EPYC), summing to 45 s.", "Together these used 3.1 vCPU-hours."]}}